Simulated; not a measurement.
{"material": "amorphous As₄₀Se₆₀", "family": "selector and phase-change alloys", "design": {"base": "As", "second": "Se", "second_percent": 60, "third": null, "third_percent": 0, "fourth": null, "fourth_percent": 0}, "nominal_atomic_percent": {"As": 40.0, "Se": 60.0}, "method": "One cell of this glass, which learned potentials quenched from the melt and DFT then relaxed. One cell's values scatter about the glass's. The melts were cooled under a load, which was chosen to bring six trial glasses near their measured densities. So fast a quench leaves more disorder than a real glass has, and the composition may really crystallise or unmix. VASP then calculated the cells in r²SCAN+rVV10 at one k-point, without spin. A cell counts as relaxed if no force is over 0.15 eV/Å. A learned potential proposes how the ions follow a strain or a field, and directions in which it slides are pinned. That can leave one cell's modulus a fifth too high. The moduli are Voigt's averages, an upper bound. Neighbours are counted within 0.4 Å of the sum of their covalent radii but not across four-membered rings, and their means are over the atoms. The mean bond length averages each kind of bond's median. The formation energy is from the elements' crystals and molecules, whose runs had their own cutoff and k-meshes, with no correction. The electrons' responses are plain r²SCAN's. The spectrum is of independent electrons on a finer mesh, with the empty bands raised by HSE06's shift. Tauc's line is fitted where α is 100,000 to 400,000 per cm. The index is at 1550 nm, from that spectrum alone. The index leaves out the defects' absorption, below the Tauc gap or under 0.25 eV in r²SCAN. A nearly gapless cell's index can be a fifth from the others'.", "check_against_measurements": {"summary": "Against measurements on chalcogenide films and glasses, this method's mean error, and its root-mean-square error in a change, were: density 3% low and 4% (32 cases, and 1 with no value); Young's modulus 14% low and 20% (32 cases); index 7% high and 11% (18 cases); dielectric constant κ 4% high and 24% (8 cases, and 2 with no value); Tauc gap 22% low and 29% (27 cases). Over amorphous materials of all sorts, they were 1% high and 2% for 50 bond lengths, and 1% high and 13% for 53 coordination numbers. Between like materials the Tauc gap did no better than predicting no change. There were too few cases to judge dielectric constant κ. No formation energy or thermal conductivity was compared.", "properties": {"density": {"bar": "met", "least_change_taken_as_resolved": "10%"}, "Young's modulus": {"bar": "missed, with an error in a change of 20%, against a bar of 13% and 44% for predicting no change", "least_change_taken_as_resolved": "22%"}, "refractive index": {"bar": "missed, with an error in a change of 11%, against a bar of 3.5% and 22% for predicting no change", "least_change_taken_as_resolved": "13%"}, "mean bond length": {"bar": "missed, with an error in a change of 2.7% among films, against a bar of 2% and 22% for predicting no change", "least_change_taken_as_resolved": "4%"}, "mean coordination number": {"bar": "missed, with an error in a change of 13% (15% among films), against a bar of 10% and 69% for predicting no change", "least_change_taken_as_resolved": "17%"}}, "failed": {"Tauc gap, between like materials": "an error in a change of 29%, against a bar of 9% and 24% for predicting no change"}}, "atoms_in_the_cell": {"As": 40, "Se": 60}, "density_g_per_cm3": 4.419, "youngs_modulus_gpa": 16.42, "mean_coordination": 2.4, "mean_bond_length_angstrom": 2.425, "formation_energy_ev_per_atom": -0.038, "bulk_modulus_gpa": 12.617, "shear_modulus_gpa": 6.399, "failures": [], "structure_from_the_learned_potential": {"cubic_cell_side_angstrom": 14.26, "positions_angstrom": {"As": [[8.386, 0.063, 6.527], [14.21, 12.774, 0.22], [13.785, 0.98, 14.184], [9.823, 8.009, 3.583], [5.356, 11.248, 7.937], [0.455, 4.795, 3.886], [10.422, 5.886, 0.406], [1.811, 9.205, 2.676], [11.022, 12.913, 12.953], [9.675, 3.198, 8.224], [10.733, 3.875, 3.362], [6.304, 5.625, 8.68], [3.957, 9.753, 5.275], [12.097, 9.472, 9.475], [8.424, 9.693, 0.941], [0.539, 1.335, 3.228], [4.077, 2.002, 4.385], [1.047, 4.558, 11.63], [5.12, 1.287, 11.054], [1.191, 10.019, 12.711], [4.448, 9.061, 12.484], [5.18, 13.04, 4.945], [12.855, 5.747, 9.9], [11.711, 11.665, 6.829], [12.401, 10.534, 2.171], [0.51, 6.245, 6.93], [12.683, 1.131, 7.698], [7.364, 11.894, 4.368], [10.408, 6.787, 7.253], [7.905, 13.328, 14.245], [9.09, 2.139, 0.097], [7.392, 2.881, 3.147], [1.904, 7.054, 14.184], [1.558, 12.289, 3.551], [9.08, 6.534, 10.833], [3.171, 1.712, 13.723], [3.691, 7.878, 7.772], [14.098, 12.043, 7.433], [3.379, 12.769, 10.15], [8.127, 8.614, 11.814]], "Se": [[2.069, 4.899, 5.652], [8.978, 7.891, 8.846], [2.564, 6.946, 2.251], [13.848, 13.808, 9.054], [1.129, 1.439, 12.395], [2.44, 2.777, 2.744], [1.253, 4.742, 14.053], [10.733, 10.221, 3.919], [5.98, 3.226, 8.408], [9.171, 2.435, 6.046], [10.978, 1.512, 9.365], [10.825, 11.463, 9.058], [8.652, 13.924, 4.184], [12.174, 4.962, 1.766], [4.522, 14.085, 12.929], [3.135, 10.234, 14.156], [6.682, 11.258, 0.349], [8.611, 4.983, 2.962], [2.974, 11.947, 7.92], [12.941, 4.037, 11.608], [4.883, 7.555, 5.712], [13.249, 6.357, 5.062], [12.035, 6.775, 13.042], [0.704, 12.348, 12.263], [11.476, 13.938, 6.172], [13.849, 4.377, 8.192], [8.074, 11.398, 6.543], [7.816, 2.268, 9.471], [6.851, 2.736, 0.805], [1.581, 9.13, 5.076], [6.786, 5.712, 11.016], [8.852, 13.348, 11.978], [2.037, 13.264, 1.331], [5.784, 12.338, 10.089], [10.386, 1.829, 2.105], [0.105, 10.263, 9.0], [13.409, 12.224, 3.646], [10.085, 9.962, 12.194], [4.274, 3.245, 12.214], [8.813, 7.794, 5.749], [5.054, 0.263, 3.025], [4.522, 10.181, 3.081], [12.268, 8.363, 7.325], [13.511, 2.796, 4.642], [13.669, 8.516, 2.188], [3.274, 0.892, 9.608], [2.732, 9.617, 10.872], [9.809, 4.1, 13.168], [11.878, 0.913, 12.724], [5.914, 0.323, 6.601], [3.991, 6.754, 13.04], [5.385, 3.991, 3.857], [0.575, 6.846, 10.775], [7.613, 7.777, 13.988], [11.607, 8.99, 13.726], [10.086, 12.809, 0.935], [3.915, 5.736, 8.842], [1.509, 14.252, 4.982], [7.555, 8.603, 2.923], [5.379, 9.047, 9.048]]}}, "structure_relaxed_by_dft": {"cubic_cell_side_angstrom": 14.271, "positions_angstrom": {"As": [[8.386, 0.084, 6.781], [0.01, 12.922, 0.261], [13.869, 1.122, 14.169], [9.905, 8.041, 3.465], [5.414, 11.138, 8.212], [0.398, 4.63, 3.827], [10.463, 5.959, 0.451], [1.61, 9.145, 2.676], [11.137, 13.0, 12.965], [9.838, 3.174, 8.208], [10.668, 3.783, 3.304], [6.252, 5.711, 8.666], [3.797, 9.751, 5.33], [11.911, 9.439, 9.353], [8.49, 9.74, 0.826], [0.507, 1.165, 3.269], [4.022, 2.089, 4.365], [1.054, 4.469, 11.594], [5.151, 1.384, 10.862], [1.234, 10.093, 12.812], [4.517, 9.107, 12.565], [5.082, 13.164, 4.984], [12.909, 5.841, 9.898], [12.156, 11.736, 6.76], [12.409, 10.621, 2.082], [0.518, 6.174, 6.83], [12.901, 1.117, 7.998], [7.086, 11.806, 4.409], [10.451, 6.853, 7.111], [7.967, 13.383, 14.213], [8.859, 2.267, 0.019], [7.294, 2.981, 3.145], [1.951, 7.031, 14.155], [1.64, 12.191, 3.519], [9.167, 6.574, 10.736], [3.212, 1.877, 13.559], [3.575, 7.922, 7.883], [0.111, 12.082, 7.941], [3.292, 12.893, 10.071], [8.271, 8.676, 11.708]], "Se": [[2.025, 4.725, 5.587], [9.025, 7.926, 8.736], [2.465, 6.917, 2.262], [13.727, 13.76, 9.548], [1.105, 1.554, 12.296], [2.361, 2.693, 2.697], [1.404, 4.679, 14.019], [10.675, 10.301, 3.771], [6.103, 3.285, 8.408], [9.105, 2.293, 6.091], [10.924, 1.37, 9.363], [10.839, 11.497, 8.766], [8.816, 13.464, 4.619], [12.177, 4.81, 1.712], [4.503, 14.206, 12.753], [3.173, 10.186, 0.016], [6.715, 11.359, 0.422], [8.62, 5.049, 2.954], [3.123, 11.756, 7.804], [12.936, 4.061, 11.559], [4.684, 7.533, 5.808], [13.236, 6.252, 4.992], [12.064, 6.8, 13.059], [0.86, 12.441, 12.367], [11.889, 14.023, 6.24], [13.828, 4.407, 8.176], [7.098, 10.584, 6.523], [7.942, 2.517, 9.599], [6.669, 2.923, 0.832], [1.43, 9.106, 5.092], [6.841, 5.826, 10.986], [8.974, 13.392, 11.949], [2.129, 13.283, 1.365], [5.682, 12.396, 10.251], [10.097, 1.778, 2.023], [0.019, 10.151, 9.319], [13.484, 12.194, 3.616], [10.205, 10.031, 12.151], [4.298, 3.351, 11.989], [8.856, 7.911, 5.632], [5.275, 0.421, 3.097], [4.517, 10.271, 3.196], [12.342, 8.373, 7.205], [13.437, 2.65, 4.609], [13.571, 8.504, 2.141], [3.294, 0.947, 9.382], [2.773, 9.678, 10.967], [9.71, 4.248, 13.199], [11.867, 1.041, 12.832], [5.935, 0.202, 6.795], [4.076, 6.775, 13.069], [5.297, 4.111, 3.909], [0.67, 6.823, 10.756], [7.693, 7.832, 13.884], [11.749, 9.044, 13.693], [10.098, 12.767, 0.899], [3.867, 5.793, 8.948], [1.574, 14.144, 5.005], [7.632, 8.535, 2.751], [5.405, 8.947, 9.199]]}}, "run_times": ["melt and quench on a learned NEP in LAMMPS, and an anneal on PET-MAD-S 1.6, 6 runs (100 atoms): 1,158 to 1,281 s each on 4 vCPUs (AMD EPYC).", "r²SCAN+rVV10 relaxation in VASP, 6 runs (100 atoms): 591 to 2,623 s each on 16 vCPUs (AMD EPYC, Intel Xeon).", "r²SCAN response to a field in VASP, 3 runs (100 atoms): 1,380 to 2,401 s each on 16 vCPUs (AMD EPYC, Intel Xeon).", "r²SCAN+rVV10 force constants in VASP, 3 runs (100 atoms): 415 to 450 s each on 16 vCPUs (AMD EPYC, Intel Xeon).", "r²SCAN+rVV10 elastic constants in VASP, 6 runs (100 atoms): 533 to 1,051 s each on 16 vCPUs (AMD EPYC, Intel Xeon).", "HSE06 levels in VASP, 4 runs (100 atoms): 165 to 238 s each on 16 vCPUs (AMD EPYC, Intel Xeon).", "r²SCAN optical spectrum in VASP, 4 runs (100 atoms): 398 to 748 s each on 16 vCPUs (AMD EPYC, Intel Xeon).", "r²SCAN response to a field in VASP, with no result: 75 s on 16 vCPUs (AMD EPYC)."]}